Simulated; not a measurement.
{"formula": "K2Al2O3F2", "space_group": "C2/m", "property": "infrared spectrum", "method": {"name": "r²SCAN, from the harmonic vibrations at Γ and the Born charges", "program": "dft", "known_error": "In our tests of r²SCAN on 200 measured infrared and Raman lines of 41 crystals, half of the frequencies were within 1.6% and nine in ten within 7%, soft ones worst, but no intensity was compared with a measurement."}, "notes": ["By symmetry, the optical modes are 13Ag + 11Bg, seen in Raman spectra alone; and 12Au + 15Bu, seen in infrared spectra alone.", "Only a few kinds of bond are examined in naming a mode's motion, so it may also stretch others.", "The lines are at their harmonic, transverse frequencies. Stability away from Γ wasn't calculated. Intensities are areas, averaged over directions and for a mole of the formula as it's written. A relative one has the largest as 100, and is null where symmetry forbids the line. Brackets give the direction of the field that is absorbed. Only the main shares of the kinetic energy are given.", "The remaining notes are on the crystal's structure and ground state.", "The gap in r²SCAN is typically 20 to 30% too narrow, by our tests."], "structure": {"cell": {"a": 11.251, "b": 8.147, "c": 6.087, "beta": 91.72}, "sites": [["K", "4i", 0.1002, 0, 0.7421], ["K", "4i", 0.3387, 0, 0.3311], ["Al", "8j", 0.1257, 0.2982, 0.1468], ["O", "4e", 0.25, 0.25, 0], ["O", "4g", 0, 0.2363, 0], ["O", "4i", 0.3762, 0, 0.7646], ["F", "8j", 0.1318, 0.1834, 0.388]], "relaxed_in": "r²SCAN", "starting_structure": "a calculated one from the Materials Project"}, "values": {"infrared_active_lines": 27, "strongest_line_cm-1": 927, "its_intensity_km_per_mol": 850, "total_intensity_km_per_mol": 3501, "highest_polar_longitudinal_frequency_cm-1": 1022, "lines": [{"frequency_cm-1": 31, "symmetry": "Bu (⊥ b)", "relative_intensity": 0, "raman_active": false, "kinetic_energy": "O 55%, F 26%, K 19%"}, {"frequency_cm-1": 51, "symmetry": "Bu (⊥ b)", "relative_intensity": 1, "raman_active": false, "kinetic_energy": "O 64%, K 18%"}, {"frequency_cm-1": 80, "symmetry": "Bg", "relative_intensity": null, "raman_active": true, "kinetic_energy": "K 80%, F 17%"}, {"frequency_cm-1": 82, "symmetry": "Au (∥ b)", "relative_intensity": 0, "raman_active": false, "kinetic_energy": "F 57%, O 30%"}, {"frequency_cm-1": 85, "symmetry": "Ag", "relative_intensity": null, "raman_active": true, "kinetic_energy": "K 52%, O 33%"}, {"frequency_cm-1": 87, "symmetry": "Bg", "relative_intensity": null, "raman_active": true, "kinetic_energy": "F 55%, K 20%"}, {"frequency_cm-1": 91, "symmetry": "Bu (⊥ b)", "relative_intensity": 8, "raman_active": false, "kinetic_energy": "K 71%, O 20%"}, {"frequency_cm-1": 91, "symmetry": "Au (∥ b)", "relative_intensity": 7, "raman_active": false, "kinetic_energy": "K 78%"}, {"frequency_cm-1": 95, "symmetry": "Ag", "relative_intensity": null, "raman_active": true, "kinetic_energy": "K 91%"}, {"frequency_cm-1": 105, "symmetry": "Ag", "relative_intensity": null, "raman_active": true, "kinetic_energy": "K 83%"}, {"frequency_cm-1": 107, "symmetry": "Bu (⊥ b)", "relative_intensity": 5, "raman_active": false, "kinetic_energy": "K 66%, F 22%"}, {"frequency_cm-1": 136, "symmetry": "Au (∥ b)", "relative_intensity": 6, "raman_active": false, "kinetic_energy": "K 57%, F 38%"}, {"frequency_cm-1": 139, "symmetry": "Bg", "relative_intensity": null, "raman_active": true, "kinetic_energy": "K 89%"}, {"frequency_cm-1": 148, "symmetry": "Ag", "relative_intensity": null, "raman_active": true, "kinetic_energy": "K 88%"}, {"frequency_cm-1": 148, "symmetry": "Bg", "relative_intensity": null, "raman_active": true, "kinetic_energy": "F 80%"}, {"frequency_cm-1": 149, "symmetry": "Bu (⊥ b)", "relative_intensity": 8, "raman_active": false, "kinetic_energy": "K 64%, O 18%, F 16%"}, {"frequency_cm-1": 163, "symmetry": "Bu (⊥ b)", "relative_intensity": 7, "raman_active": false, "kinetic_energy": "K 71%, F 16%"}, {"frequency_cm-1": 169, "symmetry": "Ag", "relative_intensity": null, "raman_active": true, "kinetic_energy": "K 75%, O 22%"}, {"frequency_cm-1": 169, "symmetry": "Au (∥ b)", "relative_intensity": 3, "raman_active": false, "kinetic_energy": "F 45%, O 27%, K 19%"}, {"frequency_cm-1": 199, "symmetry": "Ag", "relative_intensity": null, "raman_active": true, "kinetic_energy": "F 93%"}, {"frequency_cm-1": 204, "symmetry": "Bu (⊥ b)", "relative_intensity": 2, "raman_active": false, "kinetic_energy": "F 48%, O 26%, K 17%"}, {"frequency_cm-1": 213, "symmetry": "Ag", "relative_intensity": null, "raman_active": true, "kinetic_energy": "F 87%"}, {"frequency_cm-1": 235, "symmetry": "Au (∥ b)", "relative_intensity": 0, "raman_active": false, "kinetic_energy": "O 62%, F 28%"}, {"frequency_cm-1": 237, "symmetry": "Bg", "relative_intensity": null, "raman_active": true, "kinetic_energy": "F 45%, Al 30%, O 23%"}, {"frequency_cm-1": 259, "symmetry": "Bu (⊥ b)", "relative_intensity": 2, "raman_active": false, "kinetic_energy": "O 53%, F 35%"}, {"frequency_cm-1": 267, "symmetry": "Au (∥ b)", "relative_intensity": 0, "raman_active": false, "kinetic_energy": "O 75%"}, {"frequency_cm-1": 280, "symmetry": "Ag", "relative_intensity": null, "raman_active": true, "kinetic_energy": "O 79%"}, {"frequency_cm-1": 291, "symmetry": "Bg", "relative_intensity": null, "raman_active": true, "kinetic_energy": "O 61%, Al 23%, F 15%"}, {"frequency_cm-1": 308, "symmetry": "Au (∥ b)", "relative_intensity": 2, "raman_active": false, "kinetic_energy": "Al 49%, O 31%, F 20%"}, {"frequency_cm-1": 317, "symmetry": "Bg", "relative_intensity": null, "raman_active": true, "kinetic_energy": "Al 58%, O 22%, F 19%"}, {"frequency_cm-1": 334, "symmetry": "Ag", "relative_intensity": null, "raman_active": true, "kinetic_energy": "F 46%, Al 42%"}, {"frequency_cm-1": 342, "symmetry": "Bu (⊥ b)", "relative_intensity": 17, "raman_active": false, "kinetic_energy": "O 74%, Al 18%"}, {"frequency_cm-1": 362, "symmetry": "Au (∥ b)", "relative_intensity": 19, "raman_active": false, "kinetic_energy": "O 54%, Al 28%, F 17%"}, {"frequency_cm-1": 373, "symmetry": "Bu (⊥ b)", "relative_intensity": 16, "raman_active": false, "kinetic_energy": "O 77%, Al 18%"}, {"frequency_cm-1": 405, "symmetry": "Bu (⊥ b)", "relative_intensity": 12, "raman_active": false, "kinetic_energy": "O 61%, F 20%, Al 19%"}, {"frequency_cm-1": 423, "symmetry": "Ag", "relative_intensity": null, "raman_active": true, "kinetic_energy": "O 92%"}, {"frequency_cm-1": 512, "symmetry": "Bg", "relative_intensity": null, "raman_active": true, "kinetic_energy": "Al 66%, F 19%, O 15%"}, {"frequency_cm-1": 552, "symmetry": "Au (∥ b)", "relative_intensity": 23, "raman_active": false, "kinetic_energy": "Al 53%, O 28%, F 19%"}, {"frequency_cm-1": 560, "symmetry": "Bu (⊥ b)", "relative_intensity": 38, "raman_active": false, "kinetic_energy": "Al 52%, O 31%, F 17%"}, {"frequency_cm-1": 631, "symmetry": "Ag", "relative_intensity": null, "raman_active": true, "kinetic_energy": "Al 92%", "motion": "stretches Al–O"}, {"frequency_cm-1": 646, "symmetry": "Bg", "relative_intensity": null, "raman_active": true, "kinetic_energy": "Al 56%, F 44%", "motion": "stretches Al–F"}, {"frequency_cm-1": 650, "symmetry": "Au (∥ b)", "relative_intensity": 7, "raman_active": false, "kinetic_energy": "Al 58%, F 39%", "motion": "stretches Al–F"}, {"frequency_cm-1": 664, "symmetry": "Bu (⊥ b)", "relative_intensity": 18, "raman_active": false, "kinetic_energy": "Al 57%, F 39%", "motion": "stretches Al–F"}, {"frequency_cm-1": 676, "symmetry": "Ag", "relative_intensity": null, "raman_active": true, "kinetic_energy": "Al 63%, F 30%", "motion": "stretches Al–F"}, {"frequency_cm-1": 684, "symmetry": "Ag", "relative_intensity": null, "raman_active": true, "kinetic_energy": "Al 71%, F 17%"}, {"frequency_cm-1": 925, "symmetry": "Au (∥ b)", "relative_intensity": 69, "raman_active": false, "kinetic_energy": "O 75%, Al 25%", "motion": "stretches Al–O"}, {"frequency_cm-1": 926, "symmetry": "Bg", "relative_intensity": null, "raman_active": true, "kinetic_energy": "O 74%, Al 26%", "motion": "stretches Al–O"}, {"frequency_cm-1": 927, "symmetry": "Bu (⊥ b)", "relative_intensity": 100, "raman_active": false, "kinetic_energy": "O 74%, Al 26%", "motion": "stretches Al–O"}, {"frequency_cm-1": 953, "symmetry": "Bg", "relative_intensity": null, "raman_active": true, "kinetic_energy": "O 81%, Al 19%", "motion": "stretches Al–O"}, {"frequency_cm-1": 975, "symmetry": "Au (∥ b)", "relative_intensity": 1, "raman_active": false, "kinetic_energy": "O 82%, Al 18%", "motion": "stretches Al–O"}, {"frequency_cm-1": 984, "symmetry": "Bu (⊥ b)", "relative_intensity": 38, "raman_active": false, "kinetic_energy": "O 83%, Al 17%", "motion": "stretches Al–O"}]}, "ground_state": {"method": "r²SCAN", "program": "dft", "energy_above_hull_meV_per_atom": 23, "magnetic_order": "none"}, "notes_on_the_results": {"notes": ["The Born charges, as means over directions and each element's atoms, are 1.17 for K, 2.41 for Al, −1.68 for O and −1.05 for F. A line's dipole needn't follow from the mean Born charges, since their principal values run from −2.47 to −1.26 for O and from −1.44 to −0.84 for F."]}, "run_times": {"this_property": ["r²SCAN DFPT Γ-point phonons, permittivity and Born charges with their ground state (18 atoms, 32 k-points, further k-points of its own for the field's response): 32 s on 16 vCPUs (AMD EPYC)."]}}